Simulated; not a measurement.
{"step": "CH3CH2I* → CH3CHI* + H*", "covered_by": "Me-amd*, 4 in the cell, or 2.5 a nm²", "abbreviations": {"Me-amd": "N,N'-dimethylacetamidinate, C4H9N2"}, "face": "Ir(111)", "about": "Part of a network of reactions for the thermal atomic layer deposition of Ir on itself. The slab was cut from the crystal at rev-vdW-DF2's lattice (a = 3.859 Å), and is 11.1 Å thick, with its lowest 67% of atoms held. In rev-vdW-DF2's tests of this slab with Cl, CO and an adatom, a finer k-mesh than the energies' moved an energy of adsorption by up to 0.02 eV (1.0%), a wider cell (where the site was the same) by 0.05 eV (2.3%), and more held layers by 0.06 eV (2.9%), where the percentages are of those energies' mean size.", "method": "Plane-wave PAW DFT in our DFT code. rev-vdW-DF2 made the structures and vibrations, from starts that learned potentials proposed, and r²SCAN+rVV10, optB88-vdW and RPBE are single points on those structures. optB88-vdW is close kin to rev-vdW-DF2, so their agreement shows little. RPBE has no dispersion, so it binds large fragments too weakly, to the slab and to each other. A star marks what is adsorbed. Energies are electronic, with no zero-point energy unless they say so. PET-MAD ran with D3 dispersion. The slab is Ir150, with its lowest 100 atoms held, in a cell of 1.61 nm² by 30 Å, with a dipole correction. Its k-mesh is 2×2 shifted for structures and 3×3 shifted for energies, which are extrapolated from a Gaussian smearing of 0.2 eV. Each energy had a search for lower electronic states. rev-vdW-DF2's also tested for a magnet, and the other methods have spin only where it found one. In a bond or a structure the slab's atoms are marked (s) and the layer's (l), and z is from the slab's highest atom under the layer alone. Atoms count as bonded within 1.22 times the sum of their covalent radii plus 0.1 Å, and hollows of different stacking aren't told apart. Wavenumbers are with the slab held still, so by the reduced mass the stretch of a bond to one of its atoms is too low, by up to about half where that atom is much the lighter. The layer is held still too, so the stretch of a heavy atom's bond to one of its light atoms can be several times too low. The layer's copies are spectators, and whatever the equation names is added to them. Every structure has that same count, which stay whole on the slab but are arranged anew, and its energy is taken against the layer alone, as its own search arranged it, which needn't be the lowest way. What is added can squeeze the spectators into the rest of a small cell, which can cost more than on a wide face at this coverage. Only a metal atom that is added, bare or in a complex, may bond to spectators, and not if one of its ligands is their like. Any other bond to one counts as another species, and so as another step. Whether such a layer would form, or last at a process's temperature, isn't tested here. Each reactant and product is at its lowest found, in a cell of its own with the whole layer.", "the_layer_alone_in_rev-vdW-DF2": {"copies_by_their_bonds": {"N to 1 Ir (×2)": 4}}, "search": "The learned potential PET-MAD began 18 scans and 40 guesses with the bonds half made, tried tops in 112 further arrangements of the spectators, and refined the lowest. DFT tried 2 of its lowest paths, and a lower one may exist. Moves between sites, of the spectators too, are taken to be faster than the step.", "known_errors": ["Against 15 barriers of small molecules on Ru, Rh, Ir and NiAl, derived from measurements (three are those of functionals that match molecular beams, one of them RPBE), the mean absolute error was 0.41 eV (46% of the mean size) in rev-vdW-DF2, 0.50 (55%) in r²SCAN+rVV10, 0.35 (39%) in optB88-vdW and 0.16 (18%) in RPBE. On average rev-vdW-DF2 put the 7 from the gas 0.56 eV (77%) too low, the 5 splittings on the surface 0.29 eV (31%) too low and the 3 recombinations 0.28 eV (22%) too high. In rev-vdW-DF2, 29 differences between them of over 0.2 eV (0.87 on average) were 58% off, and 86% had the right sign. So rev-vdW-DF2 missed our pass mark (0.2 eV and 25%, with differences under 50% off and 85% right in sign). RPBE met it. Trends between faces are barely tested. No measured case had a halogen, a precursor or a large ligand, or was on Mo or a silicide.", "That check is of clean faces. Among spectators only two values were checked, water's binding among O on Ru and CO's barrier to burning among O on Rh (with 0.44 of a layer, against the measured 0.5), and the mean absolute error was 0.18 eV (20% of the mean size) in rev-vdW-DF2, 0.33 (37%) in r²SCAN+rVV10, 0.18 (21%) in optB88-vdW and 0.27 (30%) in RPBE. These are too few for a pass.", "A lower arrangement may exist. A fragment that is no step's reactant has seldom had such a start.", "Of 161 random states and tops on covered faces, a search twice as long from another seed found one lower by over 0.1 eV for 29 (18%), by 1.12 eV at most, and only a higher one for 25. It found one for 1 of the 2 that had none.", "In 14 random cases with no spin in the narrower cells, VASP's r²SCAN+rVV10 gave the saddles' heights over their two ends within 0.008 eV of this program's on average (1.0% of their mean size), and 0.04 eV at worst."], "outcome": "The top is a saddle that was converged on DFT's forces, with a negative curvature along its mode. DFT relaxations from its two sides gave the structures before and after it. Those could stop at 0.05 eV/Å, so either may be a shelf and no true minimum.", "top_above_the_reactants_eV": {"covered": {"rev-vdW-DF2": 1.16, "r²SCAN+rVV10": 1.08, "optB88-vdW": 1.22, "RPBE": 1.57, "range": "0.49 eV, 39% of their mean size (0.14 eV without RPBE)"}, "clean": {"rev-vdW-DF2": 0.8, "r²SCAN+rVV10": 0.77, "optB88-vdW": 0.83, "RPBE": 0.98}}, "top_above_the_free_molecule_eV": {"covered": {"rev-vdW-DF2": 0.3, "r²SCAN+rVV10": 0.02, "optB88-vdW": 0.31, "RPBE": 2.21, "range": "2.19 eV, 308% of their mean size (0.29 eV without RPBE)", "signs": "too near zero to tell"}, "clean": {"rev-vdW-DF2": -0.37, "r²SCAN+rVV10": -0.64, "optB88-vdW": -0.3, "RPBE": 0.83}}, "top_above_the_products_eV": {"covered": {"rev-vdW-DF2": 1.36, "r²SCAN+rVV10": 1.5, "optB88-vdW": 1.38, "RPBE": 1.11, "range": "0.39 eV, 29% of their mean size (0.14 eV without RPBE)"}}, "reaction_energy_eV": {"covered": {"rev-vdW-DF2": -0.2, "r²SCAN+rVV10": -0.41, "optB88-vdW": -0.16, "RPBE": 0.47, "range": "0.88 eV, 284% of their mean size (0.25 eV without RPBE)", "signs": "differ, but only by RPBE's"}}, "rise_of_the_top_from_the_clean_face_eV": {"rev-vdW-DF2": 0.67, "r²SCAN+rVV10": 0.66, "optB88-vdW": 0.61, "RPBE": 1.38, "range": "0.77 eV, 93% of their mean size (0.06 eV without RPBE)", "signs": "agree"}, "rates": {"about": "By transition-state theory, at kT/h over the highest in free energy of the top and the two sides, with no tunnelling, diffusion or count of equivalent paths. Where two fragments meet, a constant is per site, and is to be multiplied by both coverages. The adsorbate's atoms vibrate harmonically on a rigid slab, with imaginary modes and those under 50 cm⁻¹ raised to that, which understates the entropy of what is loosely bound. They leave out the layer's own vibrations and the entropy of its arrangements.", "°C": [200, 300, 400], "forward": {"rev-vdW-DF2_zero_point_change_to_the_top_eV": -0.1, "rev-vdW-DF2_prefactor_over_the_top_at_300_°C_per_s": "2.2e+12", "log10_rate_constant_per_s": {"rev-vdW-DF2": [1.0, 3.0, 4.4], "r²SCAN+rVV10": [1.8, 3.7, 5.0], "optB88-vdW": [0.3, 2.5, 3.9], "RPBE": [-3.4, -0.6, 1.3], "range": [5.2, 4.3, 3.7], "range_without_RPBE": [1.5, 1.2, 1.1]}}, "backward": {"rev-vdW-DF2_zero_point_change_to_the_top_eV": -0.02, "rev-vdW-DF2_prefactor_over_the_top_at_300_°C_per_s": "1.8e+13", "log10_rate_constant_per_s": {"rev-vdW-DF2": [-1.1, 1.4, 3.2], "r²SCAN+rVV10": [-2.5, 0.2, 2.2], "optB88-vdW": [-1.3, 1.3, 3.1], "RPBE": [1.6, 3.7, 5.1], "range": [4.1, 3.5, 2.9], "range_without_RPBE": [1.4, 1.2, 1.0]}}, "from_the_gas": {"about": "Of an ideal gas that is trapped at every collision, and then either leaves or takes this step, on 15 sites a nm². It assumes a free way to where the path begins, which may be a ready hole in the layer, so the real chance may be orders of magnitude lower.", "collisions_per_site_and_s_at_10_Pa": [6500.0, 5900.0, 5400.0], "log10_chance_per_collision_if_the_way_in_is_free": {"rev-vdW-DF2": [-7.0, -6.5, -6.0], "r²SCAN+rVV10": [-4.0, -4.0, -4.0], "optB88-vdW": [-7.1, -6.5, -6.1], "RPBE": [-27.4, -23.3, -20.4], "range": [23.4, 19.3, 16.4], "range_without_RPBE": [3.1, 2.5, 2.1]}}}, "in_rev-vdW-DF2": {"apart": {"CH3CH2I*": "I to 3 Ir", "CH3CHI*": "C to 1 Ir; I to 1 Ir", "H*": "H to 1 Ir"}, "along_the_path": {"before": {"eV_against_the_top_on_the_structures_mesh": -0.93, "parting_C5–H6_Å": 1.1, "bonded": "I to 1 Ir"}, "top": {"eV_against_the_top_on_the_structures_mesh": 0.0, "parting_C5–H6_Å": 1.29, "bonded": "C to 1 Ir; H to 1 Ir; I to 1 Ir"}, "after": {"eV_against_the_top_on_the_structures_mesh": -1.14, "parting_C5–H6_Å": 3.29, "bonded": "C to 1 Ir; H to 3 Ir; I to 1 Ir"}}, "at_the_top": {"bonds_to_the_slab_Å": {"C5–Ir(s)": [2.4], "H6–Ir(s)": [1.7], "I8–Ir(s)": [2.63]}, "own_bonds_Å": {"C1–H2": 1.1, "C1–H3": 1.1, "C1–H4": 1.1, "C1–C5": 1.52, "C5–H6": 1.29, "C5–H7": 1.1, "C5–I8": 2.27}, "bader_charge_e": 0.11, "bader_charges_e": {"C1": 0.03, "H2": -0.01, "H3": 0.01, "H4": 0.02, "C5": -0.21, "H6": 0.04, "H7": 0.04, "I8": 0.17}, "work_function_eV": {"the_layer_alone": 3.1, "with_it": 2.96}, "wavenumbers_cm-1": "295i 53 72 84 115 156 262 279 344 467 903 955 998 1054 1148 1191 1345 1421 1433 1782 2935 2998 3004 3025", "to_the_nearest_spectators_Å": ["H3–H(l) 2.21", "I8–H(l) 2.98", "I8–H(l) 3.13"], "structure_Å": "C1 0.00 0.00 3.46; H2 -0.06 -0.50 4.44; H3 0.59 0.92 3.59; H4 -1.01 0.29 3.14; C5 0.65 -0.90 2.42; H6 0.92 -0.01 1.54; H7 1.65 -1.25 2.71; I8 -0.52 -2.84 2.55; Ir(s) 0.57 -0.72 0.03; Ir(s) -0.79 -3.08 -0.06; H(l) 1.50 2.42 2.24; H(l) 1.56 -4.93 3.01; H(l) -3.06 -1.04 2.23"}}, "notes": ["Some of the clean face's values are from a cell of another width.", "In RPBE the reactant lies above the free molecule at this structure, so barriers and rates from that state mean little there."], "doubts": ["The barrier to getting through the layer from the gas has no estimate here, and may be what limits this step."], "run_times": ["a search for a fragment's layers with the learned potential PET-MAD (270 atoms): 10,262 s on 16 vCPUs (AMD EPYC).", "anneals by molecular dynamics, and relaxations with a learned potential, and not DFT (210 atoms): 48 s on one shared H100.", "relaxations with a learned potential, and not DFT (210 atoms): 1 s on one shared H100.", "rev-vdW-DF2 relaxation of a slab in our DFT code, 4 runs (210 atoms): 426 to 557 s each on 16 vCPUs (AMD EPYC).", "rev-vdW-DF2 single point on a slab in our DFT code, with a search for lower electronic states, 2 runs (210 to 218 atoms): 1,086 to 1,365 s each on 32 vCPUs (Intel Xeon).", "a search for a fragment's poses with the learned potential PET-MAD (158 atoms): 838 s on 16 vCPUs (AMD EPYC).", "a search for a step's saddles with the learned potential PET-MAD, 2 runs (158 to 218 atoms): 1,696 to 5,978 s each on 16 vCPUs (Intel Xeon).", "a search for a fragment's poses among spectators with the learned potential PET-MAD (218 atoms): 1,077 s on 16 vCPUs (AMD EPYC).", "rev-vdW-DF2 search for a saddle and its ends in our DFT code, with the learned potential PET-MAD choosing the steps (218 atoms): 6,014 s on 16 vCPUs (Intel Xeon).", "r²SCAN+rVV10 single point on a slab in our DFT code, with a search for lower electronic states, 2 runs (210 to 218 atoms): 612 to 614 s each on 32 vCPUs (AMD EPYC, Intel Xeon).", "optB88-vdW single point on a slab in our DFT code, with a search for lower electronic states, 2 runs (210 to 218 atoms): 128 to 194 s each on 32 vCPUs (AMD EPYC, Intel Xeon).", "RPBE single point on a slab in our DFT code, with a search for lower electronic states, 2 runs (210 to 218 atoms): 217 to 304 s each on 32 vCPUs (Intel Xeon).", "rev-vdW-DF2 single point on a slab in our DFT code, with a search for lower electronic states (210 atoms): 254 s on 16 vCPUs (Intel Xeon).", "rev-vdW-DF2 force constants of an adsorbate by finite differences in our DFT code, 2 runs (218 atoms): 1,698 to 2,618 s each on 16 vCPUs (Intel Xeon)."]}